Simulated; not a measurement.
{"formula": "K3AgMo2O8", "space_group": "P-3m1", "property": "electric field gradients and quadrupole couplings", "method": {"name": "r²SCAN", "program": "dft", "known_error": "In our tests on 74 crystals, 83 quadrupole couplings of various elements lay typically 10% from the measured ones, and within 25% four times in five, though small ones can be far off."}, "notes": ["The gradients are for atoms at rest. Vzz is the tensor's principal value of largest size. A coupling is the size of eQVzz/h, for the isotope's tabulated quadrupole moment Q (Stone, IAEA, INDC(NDS)-0833, 2021). A site's number counts its element's sites in the structure's order.", "The remaining notes are on the crystal's structure and ground state.", "r²SCAN puts Cu's and Ag's filled d levels too high, so such a compound's gap is typically 0.8 to 1.5 eV too narrow, and can close."], "values": {"sites": {"K1": {"Vzz_1e21_V_per_m2": -2.82, "asymmetry": 0.0, "Vzz_axis": "along c", "isotope": "39K", "quadrupole_coupling_size_MHz": 4.1, "highest_NQR_line_MHz": 2.05}, "K2": {"Vzz_1e21_V_per_m2": -1.15, "asymmetry": 0.0, "Vzz_axis": "along c (towards a neighbouring O)", "isotope": "39K", "quadrupole_coupling_size_MHz": 1.68, "highest_NQR_line_MHz": 0.838}, "Ag": {"Vzz_1e21_V_per_m2": -5.28, "asymmetry": 0.0}, "Mo": {"Vzz_1e21_V_per_m2": -5.38, "asymmetry": 0.0, "isotope": "95Mo", "quadrupole_coupling_size_MHz": 2.86, "highest_NQR_line_MHz": 0.859}, "O1": {"Vzz_1e21_V_per_m2": 0.84, "asymmetry": 0.0, "isotope": "17O", "quadrupole_coupling_size_MHz": 0.519, "highest_NQR_line_MHz": 0.156}, "O2": {"Vzz_1e21_V_per_m2": 2.53, "asymmetry": 0.33, "isotope": "17O", "quadrupole_coupling_size_MHz": 1.56, "highest_NQR_line_MHz": 0.46}}}, "structure": {"cell": {"a": 6.003, "c": 7.698}, "sites": [["K", "1a", 0, 0, 0], ["K", "2d", "1/3", "2/3", 0.3512], ["Ag", "1b", 0, 0, 0.5], ["Mo", "2d", "1/3", "2/3", 0.7938], ["O", "2d", "1/3", "2/3", 0.0218], ["O", "6i", 0.1747, 0.8253, 0.7087]], "relaxed_in": "r²SCAN", "starting_structure": "a calculated one from the Alexandria database"}, "ground_state": {"method": "r²SCAN", "program": "dft", "energy_above_hull_meV_per_atom": 14, "magnetic_order": "none"}, "run_times": {"this_property": ["r²SCAN single point with electric field gradients (14 atoms, 144 k-points): 10 s on 4 vCPUs (Intel Xeon)."]}}